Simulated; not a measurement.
{"material": "A monolayer of CuAlP₂S₆, of CuInP₂S₆'s type", "series": ["Monolayers of CuInP₂S₆'s type, with X, Al and S: the element X changes", "Monolayers of CuInP₂S₆'s type, with Cu, X and S: the element X changes", "Monolayers of CuInP₂S₆'s type, with Cu, Al and X: the element X changes"], "method": "Plane-wave PAW DFT in VASP, with static nuclei and a dipole correction, for a free-standing layer. It's relaxed in r²SCAN+rVV10 at 600 eV and 6×6 k-points, and everything is relaxed again in each of r²SCAN, PBEsol and LDA. The polar form's lattice is relaxed. HSE06 gives single points on the r²SCAN+rVV10 structures, at 450 eV and 3×3 k-points. Levels are generalised Kohn–Sham ones, on the mesh and the lines of symmetry, or for HSE06 on its mesh and at the main method's edges and valleys. Spin–orbit coupling is left out unless it's named, and starts with spin were tried in r²SCAN+rVV10. The layer's type of structure is assumed, and it may never have been made in that form. The polar form is tested by shaking it and relaxing it again without symmetry, in one cell. A reversal is the same in every cell, on the polar form's lattice. Its path is a climbing-image elastic band without symmetry, by way of the lowest of several forms that lie midway between the polarities. Any other of those that lies under that band's top gets a band too, and the lowest top, to within 1%, is the barrier. It's tested for a lower way beside it, by its curvatures or, if it's a midway form, by a shake. HSE06's barrier is only the highest of its energies at the summits and wells of r²SCAN+rVV10's path, and not its own saddle's. Real layers switch by nuclei and moving walls, so the barrier gives no coercive field or Curie temperature. The FFT grids are set by hand, so that compared runs share them, and VASP warns wherever one is under its accurate size.", "definitions": "The cell is hexagonal, with 10 atoms. The polar shift is the height of the mobile ion (Cu or Ag) over the middle of the chalcogens' two planes. The potential's step is the electrostatic potential in the vacuum above less that below, and so is positive where the dipole points up. An electron's vacuum level is that much higher below than above. The polarisation is the dipole per area, which is ε₀ times the step. The barrier is the top of the path over the polar form, with that form's lattice held.", "known_errors": ["Against measurements, r²SCAN+rVV10's mean absolute error, as a share of their mean, is 0.4% for lattice constants (16 values; 8% in changes between like cases, with 15 of 16 the right way; mark met); 21% for polar displacements in the types of NbOI₂ and CuInP₂S₆ (8 values, mostly too low; 33% in changes between like cases, with 5 of 5 the right way; mark missed); 5% for the metals' pairing in NbOI₂'s type (3 values, mostly too high; 16% in changes between like cases, with 3 of 3 the right way; mark met); and it's right on whether one cell is polar, antipolar or centred for 17 of 17 compounds (mark met). The marks are our own, and were set beforehand. Nearly all those measurements are of bulk crystals, and some at room temperature. They don't include the lattices of SnS, SnSe, GeS or GeSe, on which the methods differ far more.", "Polarisations and barriers weren't checked against measurements. In an early sample of these monolayers, r²SCAN+rVV10's barriers differ from the RPA's by 4.6% (4 cases, mostly above, and 8% at worst). A barrier depends steeply on the lattice. Repeats with other shakes and four times the search found no lower form, and moved the relaxed barriers by up to 0.2 meV a cell in SnS, GeSe and In₂Se₃, and 2.5 meV (0.9%) in CuInP₂S₆.", "In an early sample, Quantum ESPRESSO differs from VASP by 0.1% (2 cases, mostly below, and 0.8% at worst) in the polarisation, and 3.0% (2 cases, and 47% at worst) in the barrier. Each such percentage is the sum of the differences' sizes over the sum of the values'. A later case can differ by more than the sample's worst.", "Band edges and gaps weren't checked against measurements. These methods' gaps, HSE06's included, are usually under a free layer's quasiparticle gap."], "verdict": {"r²SCAN+rVV10": "The polar form is a local minimum.", "r²SCAN": "The polar form is a local minimum.", "PBEsol": "The polar form is a local minimum.", "LDA": "The polar form is a local minimum.", "methods_agree_on_whether_it_has_a_stable_polar_form": "yes", "lower_forms": "Another form, listed below or met on the path of reversal, lies under it by at least 84 meV a cell in r²SCAN+rVV10, 89 meV a cell in r²SCAN, 85 meV a cell in PBEsol and 83 meV a cell in LDA."}, "form_relaxed_from_a_polar_start": {"r²SCAN+rVV10": {"lattice_A": [5.947], "thickness_A": 3.21, "polar_shift_A": 1.255}, "r²SCAN": {"lattice_A": [5.969], "thickness_A": 3.21, "polar_shift_A": 1.299}, "PBEsol": {"lattice_A": [5.915], "thickness_A": 3.22, "polar_shift_A": 1.249}, "LDA": {"lattice_A": [5.861], "thickness_A": 3.19, "polar_shift_A": 1.249}, "r²SCAN+rVV10_bonds_A": ["Al: 3 S at 2.38, 3 S at 2.54", "Cu: 3 S at 2.21"], "polarisation_pC_per_m": {"r²SCAN+rVV10": 5.67, "r²SCAN": 5.87, "PBEsol": 5.29, "LDA": 5.22, "HSE06": 5.86}, "potential's_step_V": {"r²SCAN+rVV10": 0.64, "r²SCAN": 0.663, "PBEsol": 0.597, "LDA": 0.59, "HSE06": 0.662}, "gap_eV": {"r²SCAN+rVV10": 2.65, "r²SCAN": 2.614, "PBEsol": 2.214, "PBEsol with spin–orbit coupling": 2.21, "LDA": 2.283, "HSE06": 3.375}, "valence_and_conduction_edges_against_the_vacuum_above_eV": {"r²SCAN+rVV10": [-5.902, -3.252], "r²SCAN": [-5.905, -3.291], "PBEsol": [-5.677, -3.464], "PBEsol with spin–orbit coupling": [-5.674, -3.464], "LDA": [-5.839, -3.556], "HSE06": [-6.382, -3.007]}, "their_places": {"r²SCAN+rVV10": ["K", "Γ"], "PBEsol with spin–orbit coupling": ["K", "Γ"], "HSE06": ["K", "Γ"]}}, "other_forms'_energies_on_that_lattice_meV_per_cell": {"with no polar shift": {"r²SCAN+rVV10": 169.1, "r²SCAN": 220.62, "PBEsol": 139.04, "LDA": 121.73, "HSE06": 143.46}, "with the mobile ion in the middle plane, moved towards the other metal": {"r²SCAN+rVV10": 167.53, "r²SCAN": 213.93, "PBEsol": 136.73, "LDA": "relaxes to no shift"}, "with the mobile ion in the middle plane, moved towards the phosphorus": {"r²SCAN+rVV10": 166.35, "r²SCAN": 213.83, "PBEsol": 135.27, "LDA": "relaxes to no shift"}, "antipolar, with alternate rows of cells reversed": {"r²SCAN+rVV10": -84.1, "r²SCAN": -88.6, "PBEsol": -85.1, "LDA": -83.1}}, "other_forms'_energies_on_their_own_lattices_meV_per_cell": {"with no polar shift": {"r²SCAN+rVV10": 141.84, "r²SCAN": 193.09, "PBEsol": 109.09, "LDA": 92.81}}, "reversal_with_the_lattice_held": {"barrier_meV_per_cell": {"r²SCAN+rVV10": 166.35, "r²SCAN": 213.83, "PBEsol": 135.27, "LDA": 121.73, "HSE06": 146.66}, "methods_agree_that_the_top_is_above_the_polar_form": "yes", "route": {"r²SCAN+rVV10": "By the form with the mobile ion in the middle plane, moved towards the phosphorus, which is its top to within 0.5 meV.", "r²SCAN": "By the form with the mobile ion in the middle plane, moved towards the phosphorus, which is its top to within 0.5 meV.", "PBEsol": "By the form with the mobile ion in the middle plane, moved towards the phosphorus, which is its top to within 0.5 meV.", "LDA": "By the form with no polar shift, which is its top to within 0.5 meV."}, "r²SCAN+rVV10_path": {"note": "The second half is the first one's image.", "distance_over_all_atoms_A": [0.0, 0.26, 0.52, 0.78, 1.02, 1.3], "energy_meV_per_cell": [0.0, 24.0, 70.4, 120.5, 155.0, 166.3], "polar_shift_A": [1.26, 1.0, 0.75, 0.5, 0.27, 0.0], "potential's_step_V": [0.64, 0.55, 0.43, 0.3, 0.16, 0.0], "bonds_at_the_top_A": ["Cu: 2 S at 2.42, 2 S at 2.57, 2 S at 2.77", "Al: 2 S at 2.45, 2 S at 2.46, 2 S at 2.47"], "largest_force_left_at_the_top_eV_per_A": 0.003}}, "other_forms_in_larger_cells": {"search": "The learned potential PET-MAD relaxed 96 shaken starts in cells of 1×1, 2×1 and 1×2, on the polar form's lattice. r²SCAN+rVV10 then roughly relaxed its lowest other forms, which can lead back to one that is listed above.", "r²SCAN+rVV10": [{"cell": "1×2", "energy_over_the_polar_form_meV_per_cell": -84.0, "space_group_within_0.1_A": "P2_1", "size_of_its_step_V": 0.0, "thickness_A": 3.4}, {"cell": "2×1", "energy_over_the_polar_form_meV_per_cell": 62.0, "space_group_within_0.1_A": "P1", "size_of_its_step_V": 0.32, "thickness_A": 3.36}]}, "r²SCAN+rVV10_structure_relaxed_from_a_polar_start": {"cell_A": [[5.1501, -2.9734, 0.0], [5.1501, 2.9734, 0.0], [0.0, 0.0, 18.0]], "fractional_positions": {"Cu": "0.3333 0.3333 0.5698", "Al": "0.6667 0.6667 0.4900", "P": "0.0000 0.0000 0.5584; 0.0000 0.0000 0.4373", "S": "0.9582 0.3511 0.5892; 0.6781 0.3394 0.4110; 0.6907 0.9582 0.5892; 0.9825 0.6781 0.4110; 0.3511 0.6907 0.5892; 0.3394 0.9825 0.4110"}}, "run_times": ["r²SCAN+rVV10 relaxation in VASP, 7 runs (10 atoms): 453 to 1,939 s each on 16 vCPUs (AMD EPYC, Intel Xeon).", "r²SCAN+rVV10 single point and bands in VASP (10 atoms): 175 s on 32 vCPUs (Intel Xeon).", "r²SCAN+rVV10 relaxation in VASP, 7 runs (10 to 20 atoms): 223 to 1,808 s each on 32 vCPUs (AMD EPYC, Intel Xeon).", "r²SCAN+rVV10 elastic band in VASP (10 atoms): 1,912 s on 32 vCPUs (AMD EPYC).", "r²SCAN relaxation in VASP, 5 runs (10 atoms): 430 to 1,551 s each on 16 vCPUs (AMD EPYC).", "r²SCAN single point and bands in VASP (10 atoms): 323 s on 32 vCPUs (AMD EPYC).", "r²SCAN relaxation in VASP, 4 runs (10 to 20 atoms): 380 to 1,599 s each on 32 vCPUs (AMD EPYC, Intel Xeon).", "r²SCAN elastic band in VASP (10 atoms): 1,481 s on 32 vCPUs (AMD EPYC).", "PBEsol relaxation in VASP, 5 runs (10 atoms): 273 to 975 s each on 8 vCPUs (AMD EPYC, Intel Xeon).", "PBEsol single point and bands in VASP (10 atoms): 172 s on 16 vCPUs (AMD EPYC).", "PBEsol single point and bands with spin–orbit coupling in VASP (10 atoms): 467 s on 32 vCPUs (AMD EPYC).", "PBEsol relaxation in VASP, 4 runs (10 to 20 atoms): 186 to 1,485 s each on 16 vCPUs (AMD EPYC, Intel Xeon).", "PBEsol elastic band in VASP (10 atoms): 803 s on 32 vCPUs (AMD EPYC).", "LDA relaxation in VASP, 5 runs (10 atoms): 193 to 1,576 s each on 8 vCPUs (AMD EPYC).", "LDA single point and bands in VASP (10 atoms): 151 s on 16 vCPUs (AMD EPYC).", "LDA relaxation in VASP, 5 runs (10 to 20 atoms): 237 to 1,882 s each on 16 vCPUs (AMD EPYC, Intel Xeon).", "LDA elastic band in VASP (10 atoms): 623 s on 32 vCPUs (Intel Xeon).", "HSE06 single point in VASP, 3 runs (10 atoms): 251 to 429 s each on 32 vCPUs (AMD EPYC).", "r²SCAN+rVV10 single points with spin in VASP, 2 runs (10 atoms): 366 to 452 s each on 16 vCPUs (AMD EPYC).", "a search for other forms with the learned potential PET-MAD (20 atoms): 131 s on 16 vCPUs (AMD EPYC).", "r²SCAN+rVV10 single points in VASP, 2 runs (20 atoms): 169 to 264 s each on 32 vCPUs (AMD EPYC, Intel Xeon)."]}